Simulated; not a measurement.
{"formula": "In2ZrS3", "space_group": "P2_1/m", "property": "electronic permittivity and Born charges", "method": {"name": "HSE06 perturbation theory, with the ions held, on the structure from r²SCAN+rVV10", "program": "dft", "known_error": "In our tests of HSE06 on 19 crystals without moments, the electronic permittivity was typically 2% from the measured one, and at worst 35% too low."}, "notes": ["The structure's stability wasn't tested in HSE06."], "caution": "Some of these results are doubtful; see the notes after them.", "structure": {"cell": {"a": 8.875, "b": 3.709, "c": 9.068, "beta": 99.95}, "sites": [["In", "2e", -0.0043, 0.25, 0.1807], ["In", "2e", 0.751, 0.25, 0.5501], ["Zr", "2e", 0.4094, 0.25, 0.8257], ["S", "2e", 0.1516, 0.25, 0.6613], ["S", "2e", 0.4959, 0.25, 0.3281], ["S", "2e", 0.6767, 0.25, 0.0057]], "relaxed_in": "r²SCAN+rVV10", "starting_structure": "a guess, made by putting other elements into another crystal's structure, and relaxing or resizing it with learned potentials"}, "values": {"electronic_permittivity": null, "refractive_index": null, "principal_refractive_indices": null, "birefringence": null, "reflectance_below_the_gap": null, "electronic_polarisability_Å3_per_formula_unit": null, "electronic_permittivity_tensor": null, "born_charges_e": null}, "ground_state": {"method": "r²SCAN+rVV10", "program": "dft", "energy_above_hull_meV_per_atom": 32, "magnetic_order": "none"}, "notes_on_the_results": {"notes": ["The numbers that follow are only as calculated, and are too unsure to count as results. The response to a field didn't converge with the k-points of our usual mesh, and no finer one was run.", "Electronic permittivity ε∞, with the ions held: 11.44 along b, and from 9.48 to 11.96 in the plane of a and c, with a mean of 10.96. Well below the gap and above the vibrations, the mean gives a refractive index of 3.311, and the birefringence is 0.379.", "Born charges in e, as means over directions: In1 +2.26 (principal values +1.67, +2.28 and +2.84), In2 +2.28 (principal values +1.80, +2.06 and +3.00), Zr +5.13 (principal values +2.98, +5.74 and +6.67), S1 −3.37 (principal values −3.92, −3.15 and −3.06), S2 −3.21 (principal values −4.35, −3.17 and −2.11), S3 −3.09 (principal values −4.01, −3.34 and −1.93).", "Where the gap without exact exchange is narrow or closed, as it is here, HSE06's electronic permittivity can be far off.", "The remaining notes are on the crystal's structure and ground state.", "The crystal's relaxation moved far from the starting structure.", "In r²SCAN+rVV10, a gap as narrow as this crystal's is often half the real one, or less."]}, "run_times": {"this_property": ["HSE06 single point (12 atoms, 30 k-points): 25 s on 16 vCPUs (Intel Xeon).", "HSE06 DFPT permittivity and Born charges with their ground state (12 atoms, 30 k-points): 7.1 min on 32 vCPUs (AMD EPYC).", "Together these used 3.9 vCPU-hours."]}}